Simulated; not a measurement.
{"formula": "La2Ir4PdGe3", "space_group": "P-4m2", "property": "relaxed structure and formation energy", "method": {"name": "r²SCAN", "program": "our DFT code", "known_error": "On alloys and other crystals with few anions or none in our tests, it missed measured formation enthalpies by 0.05 eV per atom and volumes by 1.5% on average. Its competing phases and elements may have used any of our builds. Put on one zero, their energies agreed within 0.13 meV per atom in nine of ten, but about one magnetic run in fifty ended in another state."}, "notes": ["A learned potential took the relaxation's first steps, and DFT finished it. No distortion of lower symmetry was looked for, except any that an order of spins or orbitals brings, so the crystal may be unstable against one.", "The values with spin–orbit coupling rest on a further run, with no atom moved. All the others leave it out. In our tests on six compounds, our DFT code and VASP differed by 0.01 eV per atom on average in the coupling's effect on the formation energy.", "The hull is built from a list of measured and predicted phases of these elements, in the same method. Most of those were relaxed by a learned potential and then loosely by DFT, which in a few left the potential's cell as it was.", "In our tests the cohesive energies of 22 transition metals missed by 0.4 eV per atom on average, and a compound carries its elements' errors in proportion.", "The states at the Fermi level are averaged over about 0.1 eV.", "A label such as Ir1 counts that element's sites, in the structure's order.", "The formation energy is relative to double hcp La, fcc Ir, fcc Pd (ferromagnetic in r²SCAN, unlike the real metal; the moments lower that metal by about 10 meV per Pd atom) and diamond Ge.", "Our list of phases has no other structure of this formula, so none was compared."], "values": {"formation_energy_eV_per_atom": -0.764, "energy_above_hull_meV_per_atom": 54, "cohesive_energy_eV_per_atom": 5.97, "band_gap_eV": 0.0, "states_at_fermi_level_per_eV_per_atom": 0.42, "unenhanced_sommerfeld_coefficient_mJ_per_K2_per_mol_of_atoms": 1.0, "density_g_per_cm3": 12.11, "volume_Å3_per_atom": 18.8, "magnetic_order": "none", "formation_energy_with_spin_orbit_eV_per_atom": -0.751, "band_gap_with_spin_orbit_eV": 0.0, "states_at_fermi_level_with_spin_orbit_per_eV_per_atom": 0.48, "dimensions_of_bonding": 3, "is_polar": false, "nearest_neighbours_Å": {"Ir–Ge": 2.44, "Ir–Pd": 2.61, "La–Ir": 3.16}, "neighbours": {"La": "8 Ir (4 at 3.16 and 4 at 3.42 Å), 6 Ge (4 at 3.28 and 2 at 3.35 Å) and 2 Pd at 3.35 Å [1 more Ge at 4.02 Å]", "Ir1 and Ir2": "4 Ge at 2.49 Å, 4 Ir at 2.98 Å and 4 La at 3.42 Å", "Ir3": "3 Ge (1 at 2.44 and 2 at 2.61 Å), 2 Pd at 2.61 Å and 4 La at 3.16 Å", "Pd": "4 Ir at 2.61 Å, 4 Ge at 2.98 Å and 4 La at 3.35 Å [distorted cuboctahedron]", "Ge1": "4 Ir at 2.61 Å, 4 Pd at 2.98 Å and 4 La at 3.35 Å [distorted cuboctahedron]", "Ge2": "5 Ir (1 at 2.44 and 4 at 2.49 Å) and 4 La at 3.28 Å"}, "shortest_distances_of_other_pairs_Å": {"Ge–Ge": 3.98}, "lowest_mixture_of_other_formulas": [{"formula": "LaIr2Ge", "space_group": "I4_1/amd", "share_of_atoms": 0.6, "formation_energy_eV_per_atom": -0.871, "structure_is_by_analogy": true}, {"formula": "LaIr2Ge2", "space_group": "P4/nmm", "share_of_atoms": 0.25, "formation_energy_eV_per_atom": -0.869, "structure_is_from": "the Materials Project"}, {"formula": "Pd2Ge", "space_group": "P-62m", "share_of_atoms": 0.15, "formation_energy_eV_per_atom": -0.522, "structure_is_from": "the Materials Project"}], "energy_above_that_mixture_meV_per_atom": 54}, "structure": {"cell": {"a": 4.211, "c": 10.601}, "sites": [["La", "2g", 0, 0.5, 0.2542], ["Ir", "1a", 0, 0, 0], ["Ir", "1b", 0.5, 0.5, 0], ["Ir", "2g", 0, 0.5, 0.6456], ["Pd", "1c", 0.5, 0.5, 0.5], ["Ge", "1d", 0, 0, 0.5], ["Ge", "2g", 0, 0.5, 0.8754]], "relaxed_in": "r²SCAN", "before_relaxation": {"source": "a calculated one from the Alexandria database", "space_group": "P-4m2", "cell": {"a": 4.228, "c": 10.716}, "sites": [["La", "2g", 0, 0.5, 0.2538], ["Ir", "1a", 0, 0, 0], ["Ir", "1b", 0.5, 0.5, 0], ["Ir", "2g", 0, 0.5, 0.6463], ["Pd", "1c", 0.5, 0.5, 0.5], ["Ge", "1d", 0, 0, 0.5], ["Ge", "2g", 0, 0.5, 0.8749]]}}, "notes_on_the_results": {"notes": ["No lower state came from starting with parallel or opposed spins."]}, "run_times": {"relaxation_and_ground_state": ["The learned potential PET-MAD, first guess at the structure, which DFT may not use (10 atoms): 11 s on 4 vCPUs (AMD EPYC).", "Our DFT code, r²SCAN single point, 8 runs (10 atoms): from 14 s (196 k-points, light settings) to 36 s (196 k-points, spin-polarised, light settings) on 4 vCPUs (AMD EPYC), summing to 3.5 min.", "Our DFT code, r²SCAN single point, 4 runs (20 atoms, spin-polarised, light settings): from 21 s (98 k-points) to 45 s (108 k-points) on 16 vCPUs (AMD EPYC), summing to 1.9 min.", "Our DFT code, r²SCAN relaxation (10 atoms, 196 k-points, 6 steps): 46 s on 4 vCPUs (AMD EPYC).", "Our DFT code, r²SCAN single point with band energies (10 atoms, 256 k-points, bands at 126 k-points): 14 s on 16 vCPUs (AMD EPYC).", "Our DFT code, r²SCAN single point with density of states (10 atoms, 147 k-points, 1,176-point k-mesh for the density of states): 41 s on 4 vCPUs (AMD EPYC).", "Our DFT code, r²SCAN+SOC single point with density of states (10 atoms, 147 k-points, 1,176-point k-mesh for the density of states): 45 s on 16 vCPUs (AMD EPYC).", "Together these used 67 vCPU-minutes."]}}